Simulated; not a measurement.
{"formula": "RbNa2LaBr6", "space_group": "R3", "property": "refractive index and optical absorption", "method": {"name": "r²SCAN+rVV10 by independent particles, moved to HSE06's gap, without excitons, local fields, phonons or spin–orbit coupling", "program": "dft", "known_error": "In our tests on 54 crystals with direct gaps over 1.2 eV, it missed the refractive index measured below the gap by 3% on average, while Abbe numbers were about a quarter too high, and absorption near the edge was often only half the measured."}, "notes": ["r²SCAN+rVV10 misplaces the f levels of La, so the transitions from or to them are unreliable.", "The onsets rest on HSE06's gap, which is too narrow in such halides, and leave out excitons, which lower a real edge and so take back part of that error. In our tests on five, that gap lay from 1.5 eV under the measured edge of absorption to 0.3 above it.", "Coordinates of k are in the reciprocal axes of the conventional cell.", "The remaining notes are on the crystal's structure and ground state.", "The gap of a halide in r²SCAN+rVV10 is typically 25 to 35% too narrow, by our tests."], "caution": "Some of these results are doubtful; see the notes after them.", "structure": {"cell": {"a": 7.615, "c": 20.418}, "sites": [["Rb", "3a", 0, 0, 0], ["Na", "3a", 0, 0, 0.207], ["Na", "3a", 0, 0, 0.7208], ["La", "3a", 0, 0, 0.525], ["Br", "9b", -0.0059, 0.319, 0.1241], ["Br", "9b", 0.0902, 0.7444, 0.2878]], "relaxed_in": "r²SCAN+rVV10", "starting_structure": "a calculated one from the Alexandria database"}, "values": {"refractive_index_at_long_wavelengths": 1.69, "electronic_permittivity": 2.86, "refractive_index_at_589_nm": 1.72, "birefringence_at_long_wavelengths": 0.003, "birefringence_at_589_nm": 0.003, "abbe_number": 37, "onset_of_direct_absorption_at_1_per_μm_eV": 5.78, "onset_above_band_gap_eV": 0.05, "onset_of_direct_absorption_at_10_per_μm_eV": 5.86, "direct_absorption_at_589_nm_per_μm": 0, "efficiency_of_an_ideal_solar_cell_0.5_μm_thick_by_direct_absorption_percent": 0.0}, "ground_state": {"method": "r²SCAN+rVV10", "program": "dft", "energy_above_hull_meV_per_atom": 62, "magnetic_order": "none"}, "notes_on_the_results": {"notes": ["Every transition is moved up by 1.37 eV, which makes the least direct gap 5.75 eV, as in HSE06. That is also its band gap, to within 0.02 eV.", "The transition across r²SCAN+rVV10's least direct gap, at a point near k = (0, 0.38, 0.58), is forbidden or nearly so: its Kane energy 2|p|²/m is under 0.01 eV. The first transition at that point whose mean Kane energy is 1 eV or more lies 2.11 eV higher.", "The polarisations' onsets lie close together: their spread, from where one reaches 1 per μm to where all do, is 0.02 eV.", "Up to 13 eV, the mean ε₂, smoothed by 0.1 eV, has peaks of 0.97 at 6.0 eV, 3.1 at 7.1 eV and 4.0 at 8.5 eV.", "Spin–orbit coupling, which is left out, narrows the least direct gap by 0.12 eV, and may move the onsets by as much."]}, "run_times": {"this_property": ["HSE06 single point with band energies (10 atoms, 16 k-points, bands at 3 k-points): 25 s on 16 vCPUs (Intel Xeon).", "r²SCAN+rVV10 single point with independent-particle optics (10 atoms, 4×4×4 k-mesh, 111 bands, k·p interpolation between the k-points): 1.7 min on 4 vCPUs (Intel Xeon).", "r²SCAN+rVV10 single point with independent-particle optics (10 atoms, 4×4×4 k-mesh, 1 k-point for the optics, 40 empty bands): 1.7 min on 4 vCPUs (Intel Xeon).", "Together these used 20 vCPU-minutes."]}}